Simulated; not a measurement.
{"material": "MnZn₃ on 4H-SiC(0001)", "family": "contacts to silicon carbide", "design": {"semiconductor": "4H-SiC", "face": "(0001)", "contact": "MnZn3"}, "name": "MnZn₃ on 4H-SiC(0001)", "semiconductor": "4H-SiC", "semiconductor_face": "(0001)", "contact": "MnZn3", "contact_structure": "relaxed from COD 1522570", "contact_space_group": "Pm-3m", "spin": "collinear, started from parallel moments", "terminating_element": null, "segregated_element": null, "method": "Periodic cells of alternating semiconductor and contact, each with two interfaces and its own orientation of the contact, which takes the strain. The learned potential PET-MAD chose each cell's endings and arrangement. Our DFT code then relaxed all but the semiconductor's middle in r²SCAN (PAW, 480 eV). That build's own runs of the bulk crystals set its energies and levels against tables of the crystals' lattices, energies of formation and HSE06 band edges. Those tables and the comparison with measurements were made beforehand, with older builds of our DFT code. A barrier joins r²SCAN's Fermi level to the bulk's HSE06 band edges through the electrostatic potential in that middle, with spin–orbit coupling in the valence edge. It is the named face's, and the interface energy is the mean of that face's and the opposite one's. The interface energy is against the bulk semiconductor and the strained contact, whose strain energy is the learned potential's, at the chemical potentials given, which are in the middle of any range that is left free, and against the pure element for any added atoms. That with no reservoir has each cell at the potentials that favour it least, of those that the two crystals allow. A relaxation has settled once its forces are under 0.12 eV/Å and the next step promises under 0.03 eV, or once they are under 0.35 eV/Å and two steps have gained under 0.03 eV.", "check_against_measurements": {"summary": "This method failed its comparison with measurements on such contacts. Against 8 published barriers of cleanly laid or reacted contacts on bare 6H-SiC, it was 0.39 eV off (root mean square), and 0.18 eV too high on average. Seven more, on oxygen-covered 3C-SiC, were 0.71 eV too low. Over all 15, the difference between two contacts was 0.51 eV off, which is worse than the 0.41 eV of predicting none, and had the right sign in only 12 of 23 pairs that differ by 0.2 eV or more. Most compounds, and interface energies, are unchecked. The calculated gaps are 0.11 to 0.14 eV under the measured ones in Hara's thesis (Kyoto University). So these values are this method's, and aren't known to be a real contact's.", "properties": {}}, "notes": ["with one cell, the barrier is that of the arrangement found, and another search could give a different one", "on this polar face the barrier is rough, as the potential's slope in the semiconductor's middle is followed in a straight line to the face", "manganese's chemical potential is against its body-centred cubic crystal with parallel spins, and not the real α-Mn", "every interface is clean and at 0 K; the search lets the outer 3 to 4 Å of each crystal mix, which for a reactive metal can take up most or all of the contact, as that may be only 11 Å thick", "the search is short and can miss the lowest arrangement, and the barriers have no image lowering or band bending", "the k-mesh is shifted to leave out the zone's centre, so states at a band's very edge aren't sampled; a negative barrier means that the Fermi level lies in the band, and its size is rough", "VASP supplied the band edges' small steps from the k-mesh to the true extrema, and the spin–orbit shift", "the search could add or remove outer atoms, so the element that meets the contact needn't be the one that usually ends this face"], "electron_barrier_eV": 1.27, "hole_barrier_eV": 1.86, "hse06_band_gap_eV": 3.14, "interface_energy_J_per_m2": null, "interface_energy_with_no_reservoir_J_per_m2": null, "values_are": "means over the cells", "cells_without_a_result": 1, "barrier_standard_error_eV": 0.27, "barrier_standard_error_is": "from the 0.27 eV by which such a contact's cells usually scatter", "chemical_potentials_against_the_elements_eV": {"Si": -0.36, "C": -0.36, "Mn": -0.31, "Zn": -0.1}, "cells": [{"contact_face": "(111)", "contact_strains_percent": [-1.2, -1.2], "area_angstrom2": 24.6, "formula": "C24Mn9Si27Zn19", "electron_barrier_eV": 1.27, "hole_barrier_eV": 1.86, "interface_energy_J_per_m2": null, "rough_electron_barrier_at_the_opposite_face_eV": null, "k_mesh": [6, 6, 1], "largest_force_eV_per_angstrom": 0.1, "relaxation_settled": true, "thickest_mixed_layer_angstrom": 0.0, "contact_atoms": 28, "contact_atoms_over_3.6_angstrom_from_the_semiconductors": 20, "structure_from_the_learned_potential": {"lattice_angstrom": [[-0.0, 5.327, 0.0], [-4.614, -2.664, 0.0], [-1.413, 0.315, 37.02]], "species": ["Mn", "Zn", "Zn", "Zn", "Zn", "Zn", "Mn", "Mn", "Si", "Si", "Si", "C", "C", "C", "Si", "Si", "Si", "C", "C", "C", "Si", "Si", "Si", "C", "C", "C", "Si", "Si", "Si", "C", "C", "C", "Si", "Si", "Si", "C", "C", "C", "Si", "Si", "Si", "C", "C", "C", "Si", "Si", "Si", "C", "C", "C", "Si", "Si", "Si", "C", "C", "C", "Si", "Si", "Si", "Mn", "Zn", "Zn", "Mn", "Zn", "Zn", "Zn", "Mn", "Zn", "Zn", "Mn", "Zn", "Zn", "Zn", "Mn", "Zn", "Zn", "Zn", "Mn", "Zn"], "cartesian_positions_angstrom": [[-0.195, 4.655, -13.97], [-2.487, 3.415, -13.854], [-0.12, 1.868, -13.61], [-2.511, 0.669, -13.651], [-0.906, 3.407, -11.895], [-3.482, 2.357, -11.831], [-1.173, 0.674, -11.325], [-3.108, -0.422, -11.245], [-2.807, 1.334, -9.774], [-0.248, 2.083, -9.735], [-1.488, 4.311, -9.697], [-3.066, 1.746, -7.924], [-0.02, 1.793, -7.865], [-1.536, -0.875, -7.827], [-3.089, -1.781, -7.288], [-4.612, 0.888, -7.225], [-1.529, 0.891, -7.211], [-1.54, 0.891, -5.337], [-3.08, -1.785, -5.379], [-4.606, 0.892, -5.345], [-4.608, -0.889, -4.722], [-1.541, 4.435, -4.724], [-3.076, 1.779, -4.715], [-4.614, -0.888, -2.836], [-1.538, 4.44, -2.836], [-3.076, 1.776, -2.836], [-3.076, 0.0, -2.205], [0.0, 0.0, -2.205], [-1.538, 2.664, -2.205], [-3.076, 0.0, -0.312], [0.0, 0.0, -0.312], [-1.538, 2.664, -0.312], [-4.614, -0.888, 0.312], [-1.538, 4.44, 0.312], [-3.076, 1.776, 0.312], [-4.614, -0.888, 2.199], [-1.538, 4.44, 2.199], [-3.076, 1.776, 2.199], [-1.538, 0.888, 2.83], [-3.076, -1.776, 2.83], [-4.614, 0.888, 2.83], [-1.536, 0.89, 4.729], [-3.076, -1.775, 4.728], [-4.614, 0.889, 4.728], [-4.611, -0.885, 5.35], [-1.54, 4.442, 5.345], [-3.075, 1.774, 5.347], [-1.543, 4.444, 7.241], [-3.076, 1.772, 7.243], [0.004, 1.781, 7.247], [-0.004, 5.325, 7.861], [-3.071, 0.002, 7.877], [-1.54, 2.67, 7.861], [-4.612, 2.653, 9.749], [-1.535, 2.666, 9.754], [-3.055, -0.006, 9.798], [-4.6, -0.901, 10.344], [-3.068, 1.784, 10.378], [-1.511, 4.421, 10.49], [-3.172, 0.089, 12.129], [-1.081, 1.73, 12.54], [-3.51, 2.799, 12.707], [-1.467, -0.855, 12.946], [-0.043, 2.831, 14.472], [-2.415, 1.303, 14.615], [-0.129, 0.121, 14.861], [-2.382, -1.242, 14.884], [-3.898, 1.013, 16.857], [-1.63, 2.329, 16.79], [-1.676, -0.4, 16.844], [-3.911, -1.683, 16.964], [-0.84, 1.003, 18.998], [-3.147, -0.346, 19.012], [-3.13, 2.286, 19.051], [-0.839, 3.645, 18.958], [-2.367, 3.619, 21.11], [-0.05, 4.983, 21.104], [-0.085, 2.367, 21.109], [-2.382, 1.007, 21.141]]}, "structure_relaxed_in_r2scan": {"lattice_angstrom": [[0.0, 5.327, 0.0], [-4.614, -2.664, 0.0], [-1.029, 0.269, 37.757]], "species": ["Mn", "Zn", "Zn", "Zn", "Zn", "Zn", "Mn", "Mn", "Si", "Si", "Si", "C", "C", "C", "Si", "Si", "Si", "C", "C", "C", "Si", "Si", "Si", "C", "C", "C", "Si", "Si", "Si", "C", "C", "C", "Si", "Si", "Si", "C", "C", "C", "Si", "Si", "Si", "C", "C", "C", "Si", "Si", "Si", "C", "C", "C", "Si", "Si", "Si", "C", "C", "C", "Si", "Si", "Si", "Mn", "Zn", "Zn", "Mn", "Zn", "Zn", "Zn", "Mn", "Zn", "Zn", "Mn", "Zn", "Zn", "Zn", "Mn", "Zn", "Zn", "Zn", "Mn", "Zn"], "cartesian_positions_angstrom": [[-0.325, 4.768, -13.92], [-2.635, 3.446, -13.943], [-0.285, 2.037, -13.831], [-2.595, 0.734, -13.814], [-1.074, 3.392, -11.899], [-3.45, 2.19, -11.88], [-1.077, 0.775, -11.378], [-3.301, -0.572, -11.52], [-2.954, 1.249, -9.79], [-0.213, 2.135, -9.697], [-1.379, 4.451, -9.724], [-3.066, 1.742, -7.921], [-0.024, 1.802, -7.845], [-1.53, -0.868, -7.837], [-3.083, -1.779, -7.305], [-4.611, 0.897, -7.211], [-1.537, 0.897, -7.214], [-1.543, 0.892, -5.332], [-3.078, -1.781, -5.378], [-4.606, 0.896, -5.33], [-4.611, -0.889, -4.727], [-1.542, 4.439, -4.728], [-3.075, 1.786, -4.719], [-4.614, -0.888, -2.836], [-1.538, 4.44, -2.836], [-3.076, 1.776, -2.836], [-3.076, 0.0, -2.205], [0.0, 0.0, -2.205], [-1.538, 2.664, -2.205], [-3.076, 0.0, -0.312], [0.0, 0.0, -0.312], [-1.538, 2.664, -0.312], [-4.614, -0.888, 0.312], [-1.538, 4.44, 0.312], [-3.076, 1.776, 0.312], [-4.614, -0.888, 2.199], [-1.538, 4.44, 2.199], [-3.076, 1.776, 2.199], [-1.538, 0.888, 2.83], [-3.076, -1.776, 2.83], [-4.614, 0.888, 2.83], [-1.535, 0.886, 4.725], [-3.072, -1.781, 4.724], [-4.615, 0.884, 4.724], [-4.608, -0.892, 5.348], [-1.537, 4.438, 5.35], [-3.076, 1.769, 5.349], [-1.534, 4.433, 7.241], [-3.076, 1.762, 7.238], [0.006, 1.774, 7.236], [0.005, 5.325, 7.867], [-3.069, -0.01, 7.878], [-1.537, 2.652, 7.864], [-4.611, 2.664, 9.755], [-1.537, 2.646, 9.752], [-3.068, -0.004, 9.796], [-4.626, -0.892, 10.415], [-3.084, 1.787, 10.423], [-1.508, 4.414, 10.419], [-2.944, -0.171, 12.434], [-0.604, 1.206, 12.836], [-2.948, 2.465, 12.826], [-0.674, -1.448, 12.781], [0.152, 2.396, 15.011], [-2.164, 0.94, 14.921], [0.114, -0.321, 15.016], [-2.21, -1.696, 14.998], [-3.67, 1.051, 17.238], [-1.383, 2.389, 17.218], [-1.368, -0.27, 17.244], [-3.664, -1.625, 17.206], [-0.566, 1.06, 19.408], [-2.886, -0.29, 19.459], [-2.887, 2.368, 19.453], [-0.594, 3.715, 19.472], [-2.118, 3.684, 21.687], [0.196, 5.028, 21.67], [0.184, 2.375, 21.656], [-2.125, 1.04, 21.671]]}}], "notes_on_the_results": {"why_null": "Values of rough_electron_barrier_at_the_opposite_face_eV, interface_energy_J_per_m2 and interface_energy_with_no_reservoir_J_per_m2 that aren't known to be sound are left out.", "notes": ["the search could add or remove atoms at the chemical potentials given, as if from a reservoir", "the learned potential has no spin; in r²SCAN the moments were started parallel, and some may have turned over; no other start was tried, though another order may lie lower, and the real crystal may be antiferromagnetic or nonmagnetic"]}, "run_times": ["structure search with the learned potential PET-MAD, 2 runs (79 to 135 atoms): 496 to 773 s each on 16 vCPUs (AMD EPYC).", "r²SCAN relaxation in our DFT code, with no result: 5,348 s on 16 vCPUs (Intel Xeon).", "r²SCAN relaxation in our DFT code (79 atoms): 9,930 s on 16 vCPUs (Intel Xeon).", "r²SCAN relaxation of a contact's cell in our DFT code, 2 runs (79 atoms): 85 to 335 s each on 32 vCPUs (AMD EPYC).", "r²SCAN single point of a contact's cell in our DFT code (79 atoms): 43 s on 60 vCPUs (AMD EPYC).", "r²SCAN single point of the bulk semiconductor in our DFT code (8 atoms): 3 s on 16 vCPUs (AMD EPYC).", "r²SCAN single points of the bulk references in our DFT code, 4 runs (1 to 8 atoms): 4 to 13 s each on 8 vCPUs (AMD EPYC, Intel Xeon).", "r²SCAN single points of the bulk references in our DFT code, 2 runs (2 atoms): 4 s each on 16 vCPUs (AMD EPYC)."]}